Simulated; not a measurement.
{"formula": "Pt5Ga3", "space_group": "Pbam", "property": "electric field gradients and quadrupole couplings", "method": {"name": "r²SCAN", "program": "dft", "known_error": "These runs use's own PAW data, which differ from the ground state's."}, "notes": ["The gradients are for atoms at rest. Vzz is the tensor's principal value of largest size. A coupling is the size of eQVzz/h, for the isotope's tabulated quadrupole moment Q (Stone, IAEA, INDC(NDS)-0833, 2021). A site's number counts its element's sites in the structure's order.", "Spin–orbit coupling is left out, which can move the gradients at and beside Pt. In our tests it moved some heavy elements' by next to nothing, and Bi's in Bi₂Se₃ by over half."], "caution": "Some of these results are doubtful; see the notes after them.", "structure": {"cell": {"a": 5.516, "b": 10.949, "c": 3.943}, "sites": [["Pt", "2a", 0, 0, 0], ["Pt", "4g", 0.0734, 0.2713, 0], ["Pt", "4h", 0.21, 0.6075, 0.5], ["Ga", "2c", 0, 0.5, 0], ["Ga", "4h", 0.1715, 0.8574, 0.5]], "relaxed_in": "r²SCAN", "starting_structure": "a guess, made by putting other elements into another crystal's structure, and relaxing or resizing it with learned potentials"}, "values": {"sites": {"Pt1": {"Vzz_1e21_V_per_m2": 18.0, "asymmetry": 0.46, "Vzz_axis": "at 49° to its shortest bond (to Ga)"}, "Pt2": {"Vzz_1e21_V_per_m2": -12.3, "asymmetry": 0.18, "Vzz_axis": "at 53° to its shortest bond (to Ga)"}, "Pt3": {"Vzz_1e21_V_per_m2": 11.2, "asymmetry": 0.92, "Vzz_axis": "at 39° to its shortest bond (to Ga)"}, "Ga1": {"Vzz_1e21_V_per_m2": 6.29, "asymmetry": 1.0, "isotope": "69Ga", "quadrupole_coupling_size_MHz": 26.0, "highest_NQR_line_MHz": 15.0}, "Ga2": {"Vzz_1e21_V_per_m2": 5.22, "asymmetry": 0.29, "isotope": "69Ga", "quadrupole_coupling_size_MHz": 21.6, "highest_NQR_line_MHz": 10.9}}}, "ground_state": {"method": "r²SCAN", "program": "dft", "energy_above_hull_meV_per_atom": 21, "magnetic_order": "none"}, "notes_on_the_results": {"notes": ["By Löwdin's projections in the DFT code, Pt1's d orbitals hold 9.05 electrons, and dxy + dx²−y² − (dxz + dyz)/2 − dz² is −0.04, with z along the axis of Vzz; Pt2's d orbitals hold 9.05 electrons, and dxy + dx²−y² − (dxz + dyz)/2 − dz² is +0.01, with z along the axis of Vzz; Pt3's d orbitals hold 9.02 electrons, and dxy + dx²−y² − (dxz + dyz)/2 − dz² is −0.03, with z along the axis of Vzz. These counts move charge from anions to cations, so they compare only between sites with like neighbours, and to about 0.03 electron. A positive imbalance makes Vzz more positive, but uneven p orbitals, which aren't counted, often outweigh it.", "The gradient at Pt1, Pt2 and Pt3 is what is left of large parts that cancel.", "At Ga1 and Ga2, a coarser mesh of k-points may change the gradient by up to a quarter, or by 0.04 × 10²¹ V/m² where it is small.", "We haven't compared a gradient at Pt1, Pt2 and Pt3 with measurement, so the known error doesn't cover it.", "Where the asymmetry is near 1, Vzz's sign and axis say little."]}, "run_times": {"this_property": ["r²SCAN single point with electric field gradients (16 atoms, 800 k-points): 66 s on 4 vCPUs (Intel Xeon).", "r²SCAN single point with electric field gradients on a coarser k-mesh as a check (16 atoms, 378 k-points): 91 s on 4 vCPUs (Intel Xeon).", "r²SCAN single point (16 atoms, 378 k-points): 25 s on 16 vCPUs (Intel Xeon).", "Together these used 17 vCPU-minutes."]}}